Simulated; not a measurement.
{"formula": "Ca2PtAu3Ga4", "space_group": "P-4m2", "property": "Mössbauer parameters", "of": {"nucleus": "197Au"}, "method": {"name": "r²SCAN", "program": "dft", "known_error": "Those of linear gold(I) were 11 to 38% too small, and those of square-planar gold(III) up to 1.9 mm/s off, most of all where the measured one is near zero."}, "notes": ["Spin–orbit coupling is left out, which can move the gradients at and beside Pt and Au. In our tests it moved some heavy elements' by next to nothing, and Bi's in Bi₂Se₃ by over half.", "The line was fitted to shifts from −1.47 to +2.45 mm/s, so one outside that range may be further off."], "caution": "Some of these results are doubtful; see the notes after them.", "structure": {"cell": {"a": 4.281, "c": 10.806}, "sites": [["Ca", "2g", 0, 0.5, 0.2468], ["Pt", "1a", 0, 0, 0], ["Au", "1b", 0.5, 0.5, 0], ["Au", "2g", 0, 0.5, 0.6396], ["Ga", "1c", 0.5, 0.5, 0.5], ["Ga", "1d", 0, 0, 0.5], ["Ga", "2g", 0, 0.5, 0.8725]], "relaxed_in": "r²SCAN", "starting_structure": "a calculated one from the Alexandria database"}, "values": {"sites": {"Au1": {"isomer_shift_mm_per_s": null, "quadrupole_splitting_mm_per_s": 1.15, "Vzz_1e21_V_per_m2": 10.8, "asymmetry": 0, "Vzz_axis": "along c"}, "Au2": {"isomer_shift_mm_per_s": null, "quadrupole_splitting_mm_per_s": -0.64, "Vzz_1e21_V_per_m2": -6.0, "asymmetry": 0.19, "Vzz_axis": "along c (towards a neighbouring Ga)"}}}, "ground_state": {"method": "r²SCAN", "program": "dft", "energy_above_hull_meV_per_atom": 21, "magnetic_order": "none"}, "notes_on_the_results": {"notes": ["The parameters are for atoms at rest. Velocities are for the γ ray of 77.3 keV. The splitting has the sign of eQVzz, for the ground level's tabulated quadrupole moment Q of +547 mb (Stone, IAEA, INDC(NDS)-0833, 2021). A site's number counts its element's sites in the structure's order.", "At Au1 the isomer shift comes out as +3.13 mm/s.", "At Au1, a coarser mesh of k-points changes the quadrupole splitting by 0.06 mm/s.", "At Au2 the isomer shift comes out as +4.81 mm/s.", "By Löwdin's projections in the DFT code, Au1's d orbitals hold 9.58 electrons, and dxy + dx²−y² − (dxz + dyz)/2 − dz² is −0.01, with z along the axis of Vzz; Au2's d orbitals hold 9.56 electrons, and dxy + dx²−y² − (dxz + dyz)/2 − dz² is 0.00, with z along the axis of Vzz. These counts move charge from anions to cations, so they compare only between sites with like neighbours, and to about 0.03 electron. A positive imbalance makes Vzz more positive, but uneven p orbitals, which aren't counted, often outweigh it.", "The isomer shift is against a source in Pt, from the density at the nucleus by a straight line that is fitted to the measured shifts of 12 sites. It misses those by nearly a fifth of their range, so the shift isn't given as a value."]}, "run_times": {"this_property": ["r²SCAN single point with electric field gradients (10 atoms, 1,960 k-points): 3.9 min on 4 vCPUs (Intel Xeon).", "r²SCAN single point with electric field gradients on a coarser k-mesh as a check (10 atoms, 968 k-points): 36 s on 4 vCPUs (Intel Xeon).", "r²SCAN single point (10 atoms, 432 k-points): 35 s on 4 vCPUs (AMD EPYC).", "Together these used 20 vCPU-minutes."]}}